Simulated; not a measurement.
{"formula": "Ca2LaTaN4", "space_group": "Pmn2_1", "property": "Bader charges", "method": {"name": "r²SCAN, with Bader's analysis of the density", "program": "our DFT code", "known_error": "In our tests on over 100 crystals, our DFT code's and VASP's mean charges of an element differed by 0.01 e in the median, and by about 0.3 e at most, in perchlorates, where our DFT code's match a calculation with all the electrons."}, "notes": ["Sites are numbered by element in the order of the structure's list, and are given only where an element's atoms differ by 0.05 e or more.", "A Bader charge is not an oxidation state: in a salt it's usually smaller, and in an alloy it also counts how the atoms share the space.", "Our own script averages the atoms' charges, and gives any maximum of the density on a bond between two like atoms of a non-metal or metalloid to those atoms.", "The values leave out spin–orbit coupling.", "The remaining notes are on the crystal's structure and ground state.", "The gap in r²SCAN is typically 20 to 30% too narrow, by our tests."], "values": {"mean_charges_e": {"Ca": 1.47, "La": 1.87, "Ta": 2.38, "N": -1.8}, "charges_of_unlike_sites_e": {"N1": -1.81, "N2": -1.72, "N3": -1.83}, "mean_basin_volumes_Å3": {"Ca": 13.4, "La": 22.0, "Ta": 12.8, "N": 19.8}}, "structure": {"cell": {"a": 7.709, "b": 6.746, "c": 5.414}, "sites": [["Ca", "4b", 0.2468, 0.1661, 0], ["La", "2a", 0, 0.3498, 0.4983], ["Ta", "2a", 0, 0.6813, 0.0288], ["N", "2a", 0, 0.3929, 0.9641], ["N", "2a", 0, 0.6822, 0.3834], ["N", "4b", 0.2187, 0.8173, 0.9446]], "relaxed_in": "r²SCAN", "starting_structure": "a calculated one from the Alexandria database"}, "ground_state": {"method": "r²SCAN", "program": "our DFT code", "energy_above_hull_meV_per_atom": 0, "magnetic_order": "none"}, "run_times": {"this_property": ["Our DFT code, r²SCAN single point with Bader charges (16 atoms, 144 k-points): 26 s on 4 vCPUs (AMD EPYC)."]}}